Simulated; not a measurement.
{"material": "amorphous SiO₂/largely crystalline HfO₂ with an oxide layer of 75% Sn and 25% Ga", "family": "dipole layers between amorphous silica and largely crystalline hafnia", "design": {"dopant": "Sn", "codopant": "Ga", "share": 25}, "added_cations_1e14_per_cm2": {"Ga": 1.81, "Sn": 5.44}, "method": "Learned potentials made this structure. NEP89 quenched the two films, and PET-MAD relaxed them, and then, with every mass set to 25 u, melted the middle of the stack at 5000 K, held it at 3200 K for 4.5 ps, cooled it to 1400 K in 9 ps and then to 100 K, and relaxed it. r²SCAN at 500 eV (PAW, Γ point, dipole correction) then relaxed it for up to 12 steps, towards 0.12 eV/Å. Atoms tagged 0 stayed where the potentials put them, and those tagged 2 moved as one body. The undoped stacks' and crystalline oxides' values were calculated beforehand in the DFT code, with the same PAW files. A threshold shift is the vacuum step of a blank, which is the same stack with a layer of HfO₂, less this stack's.", "check_against_measurements": "This method missed its check: for six elements, differences between mean shifts were 0.32 V off, where 0.25 was allowed and predicting no change gives 0.44. That supports a large change's direction, and not its size. The other quantities are unchecked. No measured shift was compared for Ga. No measured shift was compared for Sn.", "limits": "There is no silicon channel, gate metal or fixed charge, and the layer was put at the interface by hand. The potentials have no explicit long-range electrostatics. PET-MAD's energies favour large dipoles more than r²SCAN's do, so it probably exaggerates differences between layers. The slab's free faces can set its gap. The melt's height is fixed by an assumed volume for each oxide, which the added thickness mostly repeats.", "note": "This is one small glass. Its step scatters from glass to glass by 0.6 to 1.2 V, depending on the layer, so only the mean of many is a prediction. A state's shares are as the DFT code divides it among the atoms, and another division would give other shares.", "zero_of_the_shifts": "The blank only adds HfO₂ to HfO₂, which should shift nothing, yet its vacuum step lies 0.26 ± 0.05 V from that of the stack with no layer, for an unknown cause. So the zero of these shifts is unsure by about that much, and those from the blank were mostly more negative than the measured ones.", "threshold_shift_of_all_cells_V": {"mean": 0.114, "standard_error": 0.069, "cells": 120, "mean_from_the_stack_with_no_layer": 0.375}, "r2SCAN": {"vacuum_step_hafnia_less_silica_eV": -0.874, "slab_gap_eV": 2.836, "highest_filled_state_shares": {"Si": 0.0, "O": 0.96, "Hf": 0.02, "Sn": 0.01, "Ga": 0.0}, "lowest_empty_state_shares": {"Si": 0.03, "O": 0.58, "Hf": 0.05, "Sn": 0.31, "Ga": 0.02}, "threshold_shift_V": 0.478, "largest_force_left_eV_per_angstrom": 0.101, "dopants": {"Ga": {"effective_coordination_number": 4.49, "oxygen_bond_angstrom": 1.891, "share_of_its_oxygens_on_Si": 0.22, "share_of_its_oxygens_on_Hf": 0.78}, "Sn": {"effective_coordination_number": 5.02, "oxygen_bond_angstrom": 2.043, "share_of_its_oxygens_on_Si": 0.37, "share_of_its_oxygens_on_Hf": 0.74}}, "Si_O_Si_bridges": 40, "oxygens_on_one_Si": 16, "O_O_bonds": 0}, "structure_from_the_learned_potentials": {"cell_angstrom": [10.5, 10.5, 30.0], "elements": "Si O O Si Si Si Si O O Si Si O Si O O O O O O Si O O Si O O O O Si O Si O Si O O O O O O Si O O O Si O Si O Si Si O Si O Si Si O O Si O O O O O O O Si O Si O O O O O O O O O O Hf O O O O O O Hf Hf O Hf Hf Hf Hf O Hf O O Hf Hf Hf O O O O O O Hf Hf O O O O O O O Hf O O Hf O O O O O Hf O Hf O O O O O O O Hf O Hf O Hf Hf O O O Hf O Hf Hf Sn Ga O O O O O Sn O Sn O O O Ga Sn O Sn O O O O O Sn", "tags": "11100111110010101000110110011010100010101011100001110010100110110111010111121121121111111211121121112122112111212211122121112212122112112111221111111111111111111111111", "positions_angstrom": [[1.914, 9.436, 12.201], [6.105, 5.753, 11.518], [8.652, 0.106, 15.822], [3.596, 3.694, 6.56], [5.059, 10.08, 8.38], [5.572, 0.939, 13.259], [4.68, 5.149, 11.992], [10.349, 1.549, 11.477], [8.816, 2.705, 13.658], [2.221, 6.774, 11.715], [6.963, 6.134, 8.148], [6.933, 4.547, 8.438], [9.847, 0.082, 11.197], [4.485, 0.013, 5.17], [6.485, 2.159, 13.847], [4.47, 0.942, 7.684], [2.664, 0.297, 11.776], [0.477, 1.61, 7.827], [4.698, 9.013, 7.232], [1.615, 8.083, 7.019], [3.55, 6.19, 12.444], [10.137, 5.738, 9.286], [4.222, 6.594, 6.513], [1.154, 2.621, 13.935], [7.732, 3.492, 10.911], [10.227, 4.294, 7.169], [6.672, 10.283, 8.547], [7.466, 9.25, 12.716], [3.081, 3.326, 15.476], [5.058, 1.201, 6.167], [2.277, 5.714, 15.197], [3.952, 9.093, 5.769], [9.902, 10.355, 9.605], [4.401, 7.62, 5.232], [2.312, 8.982, 5.81], [0.42, 6.954, 6.947], [0.098, 4.33, 11.503], [8.428, 6.353, 7.445], [4.26, 3.17, 9.565], [5.656, 6.439, 7.256], [0.329, 9.516, 11.949], [4.059, 3.789, 8.108], [3.898, 0.661, 10.799], [3.324, 1.925, 9.983], [7.184, 3.23, 9.387], [4.502, 2.638, 5.716], [7.608, 0.792, 7.648], [0.862, 3.185, 7.644], [8.03, 2.126, 8.519], [7.112, 6.962, 11.038], [1.059, 6.906, 12.853], [0.706, 4.841, 10.116], [9.959, 5.845, 7.686], [2.048, 3.235, 6.544], [8.383, 10.229, 11.818], [10.395, 0.1, 8.081], [6.894, 7.078, 9.45], [1.39, 3.783, 9.071], [3.802, 5.15, 5.912], [6.577, 8.314, 11.747], [4.325, 9.945, 9.806], [8.996, 0.065, 7.219], [4.141, 4.251, 10.773], [5.093, 0.354, 16.848], [0.916, 9.347, 7.82], [2.173, 10.11, 16.75], [5.741, 2.552, 9.571], [8.632, 6.724, 11.486], [6.688, 1.162, 6.332], [1.892, 5.894, 10.444], [2.917, 7.122, 7.428], [4.186, 0.807, 14.01], [3.512, 7.665, 21.207], [1.097, 4.191, 17.515], [4.423, 8.194, 18.751], [6.814, 0.226, 24.83], [9.396, 6.486, 13.327], [7.184, 10.016, 18.519], [8.744, 6.002, 23.19], [7.557, 4.203, 18.681], [7.286, 7.307, 16.328], [10.008, 3.962, 22.449], [3.964, 5.202, 20.136], [8.087, 1.957, 15.54], [10.243, 7.063, 18.99], [3.508, 0.568, 16.41], [2.656, 8.626, 19.609], [6.16, 2.82, 18.167], [0.26, 2.254, 21.358], [5.342, 5.802, 23.7], [9.928, 2.216, 19.504], [5.668, 2.314, 21.967], [1.776, 6.766, 18.751], [3.655, 9.394, 23.658], [5.276, 6.806, 20.194], [10.372, 5.863, 21.899], [7.681, 7.58, 22.484], [3.976, 2.263, 20.905], [4.024, 3.096, 18.288], [5.488, 9.414, 16.36], [6.727, 4.804, 24.674], [1.178, 0.508, 15.841], [0.447, 7.503, 22.954], [5.574, 9.845, 23.64], [9.557, 3.756, 18.24], [6.379, 8.43, 20.922], [7.488, 2.669, 22.74], [4.844, 0.647, 18.451], [9.143, 7.401, 20.944], [6.221, 6.078, 21.884], [2.066, 2.465, 22.575], [4.837, 6.79, 15.094], [2.819, 0.537, 22.402], [6.14, 7.873, 23.81], [7.791, 5.406, 13.741], [5.983, 10.24, 20.047], [1.926, 3.386, 19.959], [6.46, 0.258, 22.023], [4.7, 4.089, 22.677], [2.373, 8.547, 16.448], [3.588, 6.534, 24.202], [2.975, 4.051, 21.649], [9.185, 10.204, 20.321], [5.257, 7.514, 16.893], [8.623, 9.26, 23.101], [9.967, 0.794, 22.545], [0.771, 8.477, 20.212], [8.979, 2.389, 24.779], [4.0, 5.722, 17.253], [1.915, 5.628, 22.167], [4.535, 1.28, 23.226], [8.989, 0.206, 18.512], [6.032, 1.589, 16.392], [8.256, 0.918, 23.66], [10.245, 5.243, 19.923], [10.237, 9.294, 21.814], [8.381, 4.045, 23.875], [6.387, 1.92, 20.049], [3.811, 10.244, 20.601], [8.315, 8.356, 13.803], [2.538, 7.661, 22.958], [1.533, 9.592, 22.706], [3.032, 1.56, 19.342], [0.964, 4.114, 15.429], [2.577, 1.515, 14.717], [7.422, 5.632, 17.345], [2.562, 8.283, 11.27], [2.222, 9.225, 13.788], [9.644, 3.209, 16.215], [5.21, 1.052, 11.691], [8.123, 1.996, 17.68], [1.762, 7.555, 14.777], [6.289, 6.55, 18.513], [4.411, 4.886, 15.395], [6.447, 10.13, 13.599], [2.076, 10.301, 18.363], [6.258, 4.305, 16.434], [10.341, 2.914, 12.615], [7.24, 3.78, 12.835], [9.271, 5.86, 17.598], [2.726, 4.856, 18.516], [1.56, 0.854, 20.69], [10.271, 7.542, 15.102], [9.64, 8.818, 17.747], [10.355, 4.957, 14.147], [5.098, 4.292, 13.331], [8.744, 8.591, 15.879]]}, "structure_after_r2SCAN": {"cell_angstrom": [10.5, 10.5, 30.0], "elements": "Si O O Si Si Si Si O O Si Si O Si O O O O O O Si O O Si O O O O Si O Si O Si O O O O O O Si O O O Si O Si O Si Si O Si O Si Si O O Si O O O O O O O Si O Si O O O O O O O O O O Hf O O O O O O Hf Hf O Hf Hf Hf Hf O Hf O O Hf Hf Hf O O O O O O Hf Hf O O O O O O O Hf O O Hf O O O O O Hf O Hf O O O O O O O Hf O Hf O Hf Hf O O O Hf O Hf Hf Sn Ga O O O O O Sn O Sn O O O Ga Sn O Sn O O O O O Sn", "tags": "11100111110010101000110110011010100010101011100001110010100110110111010111121121121111111211121121112122112111212211122121112212122112112111221111111111111111111111111", "positions_angstrom": [[2.045, 9.437, 12.187], [6.246, 5.841, 11.55], [8.85, 0.007, 15.793], [3.596, 3.694, 6.56], [5.059, 10.08, 8.38], [5.746, 0.907, 13.276], [4.822, 5.223, 11.958], [10.493, 1.666, 11.402], [8.917, 2.629, 13.599], [2.344, 6.797, 11.623], [6.963, 6.134, 8.148], [6.933, 4.547, 8.438], [9.997, 0.184, 11.197], [4.485, 0.013, 5.17], [6.568, 2.179, 13.879], [4.47, 0.942, 7.684], [2.837, 0.309, 11.878], [0.477, 1.61, 7.827], [4.698, 9.013, 7.232], [1.615, 8.083, 7.019], [3.697, 6.29, 12.363], [10.186, 5.786, 9.276], [4.222, 6.594, 6.513], [1.322, 2.518, 13.864], [7.758, 3.505, 10.887], [10.227, 4.294, 7.169], [6.672, 10.283, 8.547], [7.684, 9.278, 12.699], [3.258, 3.203, 15.385], [5.058, 1.201, 6.167], [2.445, 5.593, 15.107], [3.952, 9.093, 5.769], [9.967, 10.375, 9.622], [4.401, 7.62, 5.232], [2.312, 8.982, 5.81], [0.42, 6.954, 6.947], [0.1, 4.432, 11.487], [8.428, 6.353, 7.445], [4.309, 3.21, 9.572], [5.656, 6.439, 7.256], [0.472, 9.636, 11.986], [4.059, 3.789, 8.108], [4.021, 0.712, 10.849], [3.386, 1.994, 10.101], [7.197, 3.231, 9.379], [4.502, 2.638, 5.716], [7.608, 0.792, 7.648], [0.862, 3.185, 7.644], [8.03, 2.126, 8.519], [7.236, 7.024, 11.01], [1.196, 6.865, 12.777], [0.75, 4.881, 10.09], [9.959, 5.845, 7.686], [2.048, 3.235, 6.544], [8.552, 10.334, 11.85], [10.395, 0.1, 8.081], [6.927, 7.102, 9.433], [1.39, 3.783, 9.071], [3.802, 5.15, 5.912], [6.76, 8.409, 11.701], [4.366, 9.996, 9.831], [8.996, 0.065, 7.219], [4.288, 4.358, 10.714], [5.247, 0.239, 16.786], [0.916, 9.347, 7.82], [2.34, 9.993, 16.679], [5.763, 2.536, 9.552], [8.758, 6.765, 11.431], [6.688, 1.162, 6.332], [1.996, 5.873, 10.389], [2.917, 7.122, 7.428], [4.394, 0.65, 14.057], [3.701, 7.493, 21.111], [1.289, 4.047, 17.439], [4.629, 8.055, 18.678], [7.007, 0.057, 24.739], [9.583, 6.392, 13.224], [7.36, 9.872, 18.442], [8.937, 5.834, 23.099], [7.757, 4.084, 18.611], [7.493, 7.213, 16.256], [10.201, 3.793, 22.358], [4.166, 5.032, 20.062], [8.253, 1.854, 15.483], [10.433, 6.913, 18.914], [3.652, 0.494, 16.396], [2.845, 8.467, 19.519], [6.37, 2.692, 18.12], [0.442, 2.085, 21.278], [5.534, 5.634, 23.609], [10.13, 2.059, 19.411], [5.853, 2.157, 21.888], [1.968, 6.608, 18.664], [3.847, 9.225, 23.567], [5.463, 6.648, 20.112], [10.564, 5.694, 21.816], [7.873, 7.412, 22.393], [4.162, 2.075, 20.825], [4.212, 2.95, 18.214], [5.618, 9.3, 16.279], [6.919, 4.635, 24.583], [1.35, 0.373, 15.746], [0.639, 7.334, 22.863], [5.767, 9.676, 23.549], [9.758, 3.619, 18.179], [6.571, 8.263, 20.841], [7.681, 2.5, 22.65], [5.009, 0.482, 18.395], [9.334, 7.232, 20.856], [6.405, 5.908, 21.788], [2.259, 2.297, 22.484], [5.009, 6.672, 15.034], [3.011, 0.368, 22.312], [6.332, 7.704, 23.719], [7.965, 5.353, 13.672], [6.151, 10.065, 19.97], [2.115, 3.234, 19.876], [6.652, 0.089, 21.932], [4.893, 3.92, 22.586], [2.559, 8.432, 16.377], [3.78, 6.365, 24.111], [3.165, 3.881, 21.566], [9.382, 10.043, 20.227], [5.47, 7.405, 16.812], [8.815, 9.091, 23.01], [10.159, 0.625, 22.454], [0.964, 8.31, 20.127], [9.172, 2.221, 24.688], [4.19, 5.581, 17.185], [2.108, 5.46, 22.077], [4.727, 1.111, 23.136], [9.159, 0.066, 18.426], [6.213, 1.458, 16.356], [8.449, 0.749, 23.57], [10.436, 5.087, 19.83], [10.429, 9.135, 21.728], [8.573, 3.876, 23.784], [6.578, 1.768, 19.97], [3.991, 10.062, 20.523], [8.541, 8.324, 13.726], [2.73, 7.492, 22.867], [1.726, 9.424, 22.615], [3.214, 1.409, 19.254], [1.136, 4.002, 15.355], [2.739, 1.388, 14.629], [7.629, 5.506, 17.253], [2.59, 8.318, 11.154], [2.407, 9.106, 13.735], [9.822, 3.093, 16.142], [5.358, 1.074, 11.719], [8.304, 1.881, 17.618], [1.947, 7.439, 14.712], [6.481, 6.402, 18.425], [4.595, 4.764, 15.341], [6.696, 10.155, 13.625], [2.228, 10.15, 18.293], [6.469, 4.172, 16.339], [10.468, 2.988, 12.618], [7.339, 3.74, 12.819], [9.473, 5.728, 17.504], [2.925, 4.699, 18.441], [1.753, 0.697, 20.607], [10.453, 7.393, 15.04], [9.842, 8.694, 17.658], [10.527, 4.807, 14.031], [5.211, 4.298, 13.262], [8.95, 8.493, 15.798]]}, "run_times": ["melt and quench of 2 cells with the learned potential PET-MAD, 64 runs (167 atoms): 2,105 to 6,058 s each on 4 vCPUs (AMD EPYC, Intel Xeon).", "r²SCAN relaxation, 128 runs (167 atoms): 113 to 1,350 s each on 16 vCPUs (AMD EPYC, Intel Xeon).", "HSE06 single point, 4 runs (167 atoms): 551 to 1,048 s each on 16 vCPUs (Intel Xeon)."]}